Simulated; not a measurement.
{"formula": "SrRh2H7", "space_group": "Cmmm", "property": "plasma frequency and Fermi velocity", "method": {"name": "r²SCAN", "program": "The DFT code and BoltzTraP2 26.3.1", "known_error": "In our tests on 28 metals, its plasma frequencies missed the measured ones by 13% in the median and were mostly too high, most of all in the magnets Fe and FeSn, at 1.7 and 2.6 times the measured."}, "notes": ["BoltzTraP2 interpolated the bands from 986 irreducible k-points. The sums over the Fermi surface are at 300 K, without spin–orbit coupling. The plasma frequency is Drude's, unscreened. All electrons are taken to have one mean free path λ, which isn't calculated. Correlations that make electrons heavier are left out."], "caution": "Some of these results are doubtful; see the notes after them.", "values": {"plasma_frequency_eV": 4.65, "rms_fermi_velocity_1e5_m_per_s": 9.88, "resistivity_times_mean_free_path_1e-16_ohm_m2": 22.8, "lowest_plasma_frequency_eV": 1.0, "highest_plasma_frequency_eV": 7.84, "resistivity_times_mean_free_path_along_best_axis_1e-16_ohm_m2": 8.24, "resistivity_times_mean_free_path_along_worst_axis_1e-16_ohm_m2": 293}, "structure": {"cell": {"a": 5.328, "b": 9.214, "c": 3.593}, "sites": [["Sr", "2a", 0, 0, 0], ["Rh", "4j", 0, 0.3142, 0.5], ["H", "2c", 0.5, 0, 0.5], ["H", "4i", 0, 0.3185, 0], ["H", "8q", 0.1843, 0.154, 0.5]], "relaxed_in": "r²SCAN", "starting_structure": "a calculated one from the Open Quantum Materials Database"}, "ground_state": {"method": "r²SCAN", "program": "dft", "energy_above_hull_meV_per_atom": 14, "magnetic_order": "none"}, "notes_on_the_results": {"notes": ["The plasma frequency is 7.84 eV along c, 1.58 along b and 1.00 along a, with a root mean square of 4.65. On their own k-mesh, these sums have 0.075 states per eV and atom at the Fermi level.", "The resistivity times λ is 8.24 × 10⁻¹⁶ Ω m² along c, 141 along b and 293 along a, with a harmonic mean of 22.8.", "Its free electrons move almost only along one direction. Such a metal often opens a gap by a Peierls distortion, which needs a larger cell or less symmetry than the relaxation allows."]}, "run_times": {"this_property": ["r²SCAN single point with band energies (10 atoms, 480 k-points, bands at 150 k-points): 15 s on 4 vCPUs (Intel Xeon).", "r²SCAN single point with band energies, 4 runs (10 atoms, 480 k-points): from 3 s (bands at 320 k-points) to 5 s (bands at 986 k-points) on 16 vCPUs (AMD EPYC), summing to 16 s.", "BoltzTraP2, band interpolation and Boltzmann transport, 3 runs (10 atoms, 3 bands): from 5 s (385 irreducible k-points) to 9 s (986 irreducible k-points) on 4 vCPUs (AMD EPYC), summing to 20 s.", "Together these used 6.6 vCPU-minutes."]}}